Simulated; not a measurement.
{"formula": "Ba6Pd2HBr3", "space_group": "C2/m", "property": "electric field gradients and quadrupole couplings", "method": {"name": "r²SCAN+rVV10", "program": "dft", "known_error": "In our tests on 74 crystals, 83 quadrupole couplings of various elements lay typically 10% from the measured ones, and within 25% four times in five, though small ones can be far off."}, "notes": ["The gradients are for atoms at rest. Vzz is the tensor's principal value of largest size. A coupling is the size of eQVzz/h, for the isotope's tabulated quadrupole moment Q (Stone, IAEA, INDC(NDS)-0833, 2021). A site's number counts its element's sites in the structure's order.", "Our tests had no ²H."], "caution": "Some of these results are doubtful; see the notes after them.", "structure": {"cell": {"a": 7.612, "b": 13.175, "c": 8.642, "beta": 107.07}, "sites": [["Ba", "4i", 0.2549, 0, 0.784], ["Ba", "8j", 0.2342, 0.1629, 0.2134], ["Pd", "4g", 0, 0.3339, 0], ["H", "2a", 0, 0, 0], ["Br", "2d", 0, 0.5, 0.5], ["Br", "4h", 0, 0.1709, 0.5]], "relaxed_in": "r²SCAN+rVV10", "starting_structure": "a calculated one from the Alexandria database"}, "values": {"sites": {"Ba1": {"Vzz_1e21_V_per_m2": 5.89, "asymmetry": 0.69, "isotope": "137Ba", "quadrupole_coupling_size_MHz": 33.6, "highest_NQR_line_MHz": 18.1}, "Ba2": {"Vzz_1e21_V_per_m2": 5.86, "asymmetry": 0.75, "isotope": "137Ba", "quadrupole_coupling_size_MHz": 33.4, "highest_NQR_line_MHz": 18.2}, "Pd": {"Vzz_1e21_V_per_m2": null}, "H": {"Vzz_1e21_V_per_m2": -0.03}, "Br1": {"Vzz_1e21_V_per_m2": -1.97, "asymmetry": 0.43, "Vzz_axis": "along b", "isotope": "79Br", "quadrupole_coupling_size_MHz": 14.7, "highest_NQR_line_MHz": 7.58}, "Br2": {"Vzz_1e21_V_per_m2": -1.3, "asymmetry": 0.89, "Vzz_axis": "at 48° to its shortest bond (to Ba)", "isotope": "79Br", "quadrupole_coupling_size_MHz": 9.71, "highest_NQR_line_MHz": 5.46}}}, "ground_state": {"method": "r²SCAN+rVV10", "program": "dft", "energy_above_hull_meV_per_atom": 55, "magnetic_order": "none"}, "notes_on_the_results": {"notes": ["In 10²¹ V/m², Vzz comes out as −3.53 (asymmetry 0.08) at Pd. That isn't given as a value, since it's what is left of large parts that cancel, on which our codes have disagreed.", "By Löwdin's projections, Br1's p orbital along the axis of Vzz holds 1.82 electrons, and the two across it 1.79 each on average; Br2's p orbital along the axis of Vzz holds 1.82 electrons, and the two across it 1.80 each on average. These counts move charge from anions to cations, so they compare only between sites with like neighbours, and to about 0.03 electron. In our tests an imbalance of under 0.2 electron followed the gradient poorly.", "At Ba1, Ba2 and H, a coarser mesh of k-points may change the gradient by up to a quarter, or by 0.04 × 10²¹ V/m² where it is small.", "At H the asymmetry comes out as 0.22, and 2H's coupling and highest NQR line as 0.0023 and 0.0019 MHz. Only Vzz is given as a value, and it shows only that the gradient is near zero, since in a metal so small a one may be mostly the k-mesh's noise.", "Where the asymmetry is near 1, Vzz's sign and axis say little."]}, "run_times": {"this_property": ["r²SCAN+rVV10 single point with electric field gradients, 2 runs (12 atoms): 22 s (245 k-points) and 34 s (480 k-points) on 16 vCPUs (Intel Xeon).", "r²SCAN+rVV10 single point (12 atoms, 245 k-points): 29 s on 16 vCPUs (Intel Xeon).", "Together these used 23 vCPU-minutes."]}}